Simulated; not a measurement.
{"formula": "CoZn4", "space_group": "I4/m", "property": "electric field gradients and quadrupole couplings", "method": {"name": "r²SCAN", "program": "dft", "known_error": "In our tests on 74 crystals, none a known magnet or with a U, 83 quadrupole couplings lay typically 10% from the measured ones, but small ones can be far off, and in four salts with nearly degenerate d orbitals Fe's Mössbauer splittings were mostly 1.6 to 3 times too large."}, "notes": ["The gradients are for atoms at rest. Vzz is the tensor's principal value of largest size. A coupling is the size of eQVzz/h, for the isotope's tabulated quadrupole moment Q (Stone, IAEA, INDC(NDS)-0833, 2021).", "The gradients are those of the magnetic state, whose order, uneven filling of the orbitals or slight distortion can give a site a gradient or an asymmetry that the structure's symmetry forbids. Where it makes a site's atoms differ, the largest is given. An NQR line leaves out the hyperfine field of that order, which would split it.", "The remaining notes are on the crystal's structure and ground state.", "r²SCAN puts the magnetic metals Cr, Fe and Co too low in energy beside many of their compounds, so one that has been made can seem unstable, most of all where that element is among its competing phases.", "r²SCAN can give a metal moments that are too large, or that the real one lacks, and can choose the wrong order."], "caution": "Some of these results are doubtful; see the notes after them.", "values": {"sites": {"Co": {"Vzz_1e21_V_per_m2": 3.89, "asymmetry": 0.0, "Vzz_axis": "along c", "isotope": "59Co", "quadrupole_coupling_size_MHz": 39.5, "highest_NQR_line_MHz": 8.47}, "Zn": {"Vzz_1e21_V_per_m2": -3.55, "asymmetry": 0.87, "isotope": "67Zn", "quadrupole_coupling_size_MHz": 10.5, "highest_NQR_line_MHz": 2.83}}}, "structure": {"cell": {"a": 6.089, "c": 3.496}, "sites": [["Co", "2a", 0, 0, 0], ["Zn", "8h", 0.2082, 0.4002, 0]], "relaxed_in": "r²SCAN", "starting_structure": "a calculated one from the Alexandria database"}, "ground_state": {"method": "r²SCAN", "program": "dft", "energy_above_hull_meV_per_atom": 40, "magnetic_order": "ferromagnetic"}, "notes_on_the_results": {"notes": ["By Löwdin's projections, Co's d orbitals hold 8.12 electrons, and dxy + dx²−y² − (dxz + dyz)/2 − dz² is +0.12, with z along the axis of Vzz. These counts move charge from anions to cations, so they compare only between sites with like neighbours, and to about 0.03 electron. A positive imbalance makes Vzz more positive, but uneven p orbitals, which aren't counted, often outweigh it.", "At Zn, a coarser mesh of k-points may change the gradient by up to a quarter, or by 0.04 × 10²¹ V/m² where it is small.", "Where the asymmetry is near 1, Vzz's sign and axis say little."]}, "run_times": {"this_property": ["r²SCAN single point with electric field gradients, 2 runs (5 atoms, spin-polarised): 34 s (2,916 k-points) and 56 s (6,000 k-points) on 16 vCPUs (AMD EPYC).", "r²SCAN single point (5 atoms, 1,296 k-points, spin-polarised): 61 s on 4 vCPUs (AMD EPYC).", "Together these used 28 vCPU-minutes."]}}